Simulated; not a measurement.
{"formula": "Hf3ZrO8", "space_group": "P1", "property": "surface energy and band edges", "of": {"face": "(1 -1 1)", "terminations": ["2 O, with O at 0.37 Å beneath it as cut", "O, with O at 0.26 Å and O at 0.39 Å beneath it as cut"]}, "method": {"name": "r²SCAN on a slab", "program": "dft"}, "notes": ["The cut breaks 11.0 Hf–O (2.12 to 2.25 Å) and 4.4 Zr–O (2.04 to 2.26 Å) bonds per nm², for the two new faces together.", "The slab's two sides differ, so its energy and stress are their means, and any pair of numbers is in the order of the terminations.", "The slab is bare and stoichiometric. A learned potential (PET-OMat) chose its cut.", "The values leave out spin–orbit coupling.", "The remaining notes are on the crystal's structure and ground state.", "The gap in r²SCAN is typically 20 to 30% too narrow, by our tests."], "caution": "Some of these results are doubtful; see the notes after them.", "values": {"mean_surface_energy_J_per_m2": null, "ionisation_energy_eV": null, "electron_affinity_eV": null}, "structure": {"cell": {"a": 5.041, "b": 5.069, "c": 5.256, "alpha": 90.09, "beta": 90.01, "gamma": 90.15}, "sites": [["Hf", "1a", 0, 0, 0], ["Hf", "1a", 0, 0.5007, 0.4353], ["Hf", "1a", 0.5346, 0.5004, 0.9356], ["Zr", "1a", 0.5329, 0.0008, 0.4989], ["O", "1a", 0.1954, 0.1417, 0.3358], ["O", "1a", 0.2008, 0.6429, 0.1035], ["O", "1a", 0.3369, 0.1406, 0.8374], ["O", "1a", 0.3373, 0.6371, 0.6027], ["O", "1a", 0.7301, 0.2514, 0.1981], ["O", "1a", 0.7312, 0.7498, 0.2353], ["O", "1a", 0.8069, 0.2504, 0.7001], ["O", "1a", 0.8076, 0.7491, 0.7367]], "relaxed_in": "r²SCAN", "starting_structure": "an ordered model of a disordered alloy, made by putting other elements into a structure from the Materials Project or the Crystallography Open Database and relaxing it with the learned potential PET-OMat", "slab": {"atoms": 72, "thickness_A": 17.8, "surface_cell": {"a": 7.14, "b": 7.28, "gamma": 119.2}}}, "ground_state": {"method": "r²SCAN", "program": "dft", "energy_above_hull_meV_per_atom": 20, "magnetic_order": "none"}, "notes_on_the_results": {"notes": ["As cut, the slab has an electric field inside, from a polar cut or from charge that passes between its sides, and it wasn't relaxed. Another termination of this face needn't have one. Such a field tilts a slab's levels, and makes its energy depend on its thickness. So its figures are unreliable, and none is given as a value."], "on_the_method": {"known_error": "None applies, since it gives no value."}}, "run_times": {"this_property": ["The learned potential PET-OMat, first guess at the structure, which DFT may not use (12 atoms): 9 s on 4 vCPUs (Intel Xeon).", "The learned potential PET-OMat, screening and relaxations of candidate slabs, 6 runs (at most 128 atoms): from 92 s (1 face) to 3.4 min (12 faces) on 16 vCPUs, summing to 12 min.", "r²SCAN single point, 24 runs: from 20 s (36 atoms, 16 k-points, cell with vacuum) to 17 min (144 atoms, 40 k-points, cell with vacuum) on 16 vCPUs (AMD EPYC), summing to 84 min.", "r²SCAN single point, 10 runs: from 10 s (12 atoms, 80 k-points) to 55 s (24 atoms, 54 k-points) on 4 vCPUs, summing to 3.6 min.", "r²SCAN relaxation in a fixed cell, 2 runs (12 k-points, cell with vacuum): 30 s (36 atoms, 6 steps) and 85 s (60 atoms, 8 steps) on 16 vCPUs (AMD EPYC).", "r²SCAN single point with band energies (60 atoms, 12 k-points, bands at 29 k-points, cell with vacuum): 79 s on 16 vCPUs (AMD EPYC).", "r²SCAN single point with band energies, 2 runs (12 atoms, bands at 1 k-point): 8 s (36 k-points) and 9 s (48 k-points) on 4 vCPUs (AMD EPYC).", "HSE06 single point with band energies (12 atoms, 36 k-points, bands at 2 k-points): 36 s on 16 vCPUs (AMD EPYC).", "HSE06 single point (36 atoms, 6 k-points, cell with vacuum): 8.5 min on 16 vCPUs (AMD EPYC).", "Together these used 29 vCPU-hours.", "These runs were for 10 cuts of its faces together."]}}